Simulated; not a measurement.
{"material": "amorphous La₂O₃", "defect": "interstitial C", "method": "These results are calculated by density functional theory, in the hybrid HSE06 unless a key names another functional. The film is modelled by 6 periodic cells, with no surface, which were chosen from 9 for a low energy and a wide gap. First the learned potential PET-MAD-S 1.6 quenched them from the melt at about 400 K/ps, with springs to keep hot anions from pairing. r²SCAN then aged each by keeping whichever of over 100 local disturbances lowered it, and r²SCAN+rVV10 relaxed it to zero stress. Plain r²SCAN then relaxed its atoms once more. Each site is a random hollow of a cell. The film only relaxes about the defect, and isn't melted or annealed with it, so an impurity that was there during growth may be bonded otherwise. The search can move the defect by a bond or more, and to another place at each charge. Our plane-wave PAW DFT code relaxed each charge at fixed volume and spin, first in r²SCAN (500 eV) from distorted starts and from the neighbouring charges' structures, and then in HSE06 (450 eV) from the best of those, at Γ. Spin–orbit coupling and zero-point motion are left out. Charged cells have Kumagai and Oba's correction, and vertical levels that of Gake et al., both in our own code, with the film's dielectric constants from perturbation theory in r²SCAN, at Γ in one to three of its cells.", "known_error": "In our tests, mostly on vacancies, H and main-group guests in oxides and nitrides, a site's thermodynamic level in HSE06 moved by 0.05 eV in VASP at the same structures (root mean square), by 0.2 in a cell four times as large, and by 0.2 with 60% more starts, which moved a mean of six sites by 0.1. Most hardly moved, and a few by 1 eV or more. Those starts moved HSE06's vertical levels by 0.4 eV, and formation energies in both HSE06 and r²SCAN by 0.2, apart from two sites in Si₃N₄. Where we compared them, HSE06's gaps of such cells lay from about 1.5 eV under measured ones (SiO₂ and AlN) to about 1 over (Nb₂O₅), so whether a level near an edge is in a real film's gap isn't settled.", "check_against_measurements": "In HSE06, eleven vertical levels in amorphous oxides were 0.9 eV from measured absorption, photoemission and detrapping energies (root mean square), which misses our bar of 0.6, though an absorption also has the attraction that these leave out. The error in a change was 1.2 eV, against 2.1 for predicting none. HSE06's thermodynamic levels in two silicate glasses failed against redox potentials in melts: under 80% of pairs were in order, and changes were worse than predicting none. A melt compensates each charge and these cells don't, and the errors follow the defect's charge, by about 1 eV for each unit.", "definitions": "A level is the Fermi level at which two relaxed charges are equal in energy, whatever barrier lies between them. A vertical level keeps the atoms of its first charge, and has no attraction between electron and hole. Each method's edges are its own highest filled and lowest empty levels of the same cell with nothing added. They can be tail states, and they and the film's own traps can lie on the miscoordinated atoms that a fast quench leaves. U is the level at which a charge gains an electron less that at which it loses one. It is given only at sites where every carrier is on or beside the defect, and the spin on the C changes in both steps with no bond between anions made or broken, so its mean needn't be the difference of the mean levels. A carrier counts as spread if under about half of it lies in a sphere of 15 atoms' volume. So small a cell can't hold a shallow, hydrogen-like state. A state with no unpaired electron is spin-restricted. Each method has its own state of each charge, which is the lowest that it found, except that one with a spread carrier has to be 0.7 eV lower to count, and one with a carrier trapped elsewhere 0.5 eV. Charges that weren't tried can be lower, as the film itself can trap further carriers. A bond is any contact within 0.45 Å of the covalent radii's sum that no third atom bridges at over 80°. Formation energies have the Fermi level at the method's own valence edge, and exchange atoms with graphite. They leave out what the glass itself gained, where undoing the defect shows a gain. If the C held all the change, its formal valence would be the charge. An atom's spin or share is that in its Voronoi cell.", "charges_tried": ["+4", "+3", "+2", "+1", "0", "−1", "−2", "−3", "−4"], "site": "3 of 6", "caution": "Some of these results are doubtful; see the notes after them.", "place_angstrom": [4.65, 0.23, 8.81], "the_host_cells_atoms_by_number_of_bonds_in_r2scan": {"La": {"5": 4, "6": 26, "7": 11, "8": 1}, "O": {"3": 3, "4": 49, "5": 10, "6": 1}}, "structure_before_relaxing_made_from_the_r2scan_host": {"lattice_angstrom": [[12.016, 0.162, -0.108], [0.164, 12.496, -0.089], [-0.107, -0.09, 12.37]], "positions_angstrom": {"La1": [8.09, 1.04, 2.44], "La2": [10.42, 8.41, 5.29], "La3": [-0.1, 2.39, 2.33], "La4": [3.98, 11.62, 10.92], "La5": [6.99, 3.82, 8.95], "La6": [6.84, 1.63, 11.67], "La7": [10.46, 0.33, 5.22], "La8": [6.87, 6.96, 11.58], "La9": [8.24, 8.17, 2.29], "La10": [6.95, 2.65, 5.37], "La11": [9.88, 7.03, 9.17], "La12": [1.73, 8.96, 7.64], "La13": [0.61, 5.46, 6.5], "La14": [4.09, 5.59, 7.23], "La15": [5.44, 10.59, 2.0], "La16": [4.31, 4.54, 11.42], "La17": [10.5, 10.83, 1.85], "La18": [5.06, 8.24, 4.88], "La19": [2.74, 5.06, 3.24], "La20": [1.53, 2.1, 5.25], "La21": [10.28, 0.56, 11.14], "La22": [1.36, 2.12, 11.33], "La23": [0.82, 9.83, 11.17], "La24": [10.09, 4.97, 3.71], "La25": [1.81, 8.53, 3.94], "La26": [10.39, 3.1, 8.25], "La27": [7.29, 0.26, 8.06], "La28": [10.23, 10.38, 8.37], "La29": [7.69, 10.49, 11.68], "La30": [0.91, -0.04, 8.38], "La31": [6.61, 9.13, 8.41], "La32": [4.17, 1.62, 1.96], "La33": [3.94, 2.12, 8.11], "La34": [3.46, 7.8, 0.71], "La35": [1.84, 11.6, 1.88], "La36": [6.62, 4.45, 1.97], "La37": [7.77, 6.21, 6.21], "La38": [7.89, 10.69, 4.97], "La39": [4.38, 11.75, 5.57], "La40": [9.56, 4.2, 12.11], "La41": [11.58, 7.22, 1.03], "La42": [1.01, 6.06, 10.17], "O43": [9.82, 9.05, 0.65], "O44": [1.26, 7.61, 11.94], "O45": [11.86, 8.51, 9.18], "O46": [8.92, 2.59, 10.29], "O47": [5.72, 7.41, 7.06], "O48": [6.34, 10.86, 6.94], "O49": [0.58, 9.56, 2.28], "O50": [10.22, 6.06, 5.81], "O51": [6.15, 2.35, 3.12], "O52": [3.91, 8.79, 2.81], "O53": [0.32, 0.38, 3.64], "O54": [2.62, 3.73, 6.58], "O55": [11.26, 2.4, 12.38], "O56": [11.62, 11.53, 9.78], "O57": [3.37, 6.47, 4.98], "O58": [8.02, 0.51, 4.67], "O59": [4.53, 4.22, 9.1], "O60": [2.13, 6.62, 8.14], "O61": [2.72, 0.95, 9.76], "O62": [5.93, 1.59, 9.54], "O63": [8.09, 8.43, 10.17], "O64": [5.25, 2.86, 0.33], "O65": [6.81, 4.64, 11.18], "O66": [5.87, 10.48, 10.16], "O67": [5.72, 10.38, 4.26], "O68": [11.59, 5.16, 8.44], "O69": [8.32, 2.35, 7.31], "O70": [7.88, 10.73, 2.4], "O71": [11.08, 4.86, 1.6], "O72": [0.34, 4.13, 4.52], "O73": [11.8, 1.82, 9.55], "O74": [8.12, 6.11, 1.14], "O75": [1.67, 6.81, 2.33], "O76": [3.26, 9.58, 5.79], "O77": [7.74, 4.77, 4.2], "O78": [6.17, 4.46, 6.73], "O79": [0.59, 7.74, 5.82], "O80": [8.89, 12.37, 12.69], "O81": [10.71, 6.13, 11.22], "O82": [5.46, 1.21, 6.56], "O83": [3.86, 12.18, 3.16], "O84": [8.54, 5.4, 8.36], "O85": [1.99, 4.29, 11.29], "O86": [2.57, 0.61, 6.73], "O87": [9.27, 11.73, 6.82], "O88": [14.35, 10.63, 9.37], "O89": [2.57, 0.74, 0.43], "O90": [5.75, -0.14, 0.42], "O91": [3.02, 10.16, 12.54], "O92": [4.43, 5.47, 1.65], "O93": [7.6, 8.12, 4.58], "O94": [12.02, 11.83, 0.25], "O95": [8.65, 11.66, 9.81], "O96": [4.6, 6.82, 11.29], "O97": [10.21, 10.54, 4.2], "O98": [9.96, 2.22, 3.42], "O99": [6.44, 8.77, 0.72], "O100": [10.35, 7.37, 3.17], "O101": [0.09, 10.6, 7.09], "O102": [2.34, 2.74, 2.95], "O103": [8.15, 2.97, 0.99], "O104": [11.69, 1.76, 6.62], "O105": [8.92, 8.48, 7.31], "C106": [4.65, 0.23, 8.81]}}, "gap_in_hse06_ev": 4.67, "gap_in_r2scan_ev": 3.67, "levels": [{"charges": "+4/+3", "above_valence_edge_in_hse06_ev": 3.52, "below_conduction_edge_in_hse06_ev": 1.14, "above_valence_edge_in_r2scan_ev": 2.66}, {"charges": "+3/+2", "above_valence_edge_in_hse06_ev": 2.26, "below_conduction_edge_in_hse06_ev": 2.41, "above_valence_edge_in_r2scan_ev": 1.46}, {"charges": "+2/+1", "above_valence_edge_in_hse06_ev": 3.72, "below_conduction_edge_in_hse06_ev": 0.95, "above_valence_edge_in_r2scan_ev": 2.82}, {"charges": "+1/0", "above_valence_edge_in_hse06_ev": 3.34, "below_conduction_edge_in_hse06_ev": 1.32, "above_valence_edge_in_r2scan_ev": 2.53}, {"charges": "0/−1", "above_valence_edge_in_hse06_ev": 3.68, "below_conduction_edge_in_hse06_ev": 0.98, "above_valence_edge_in_r2scan_ev": 2.9}, {"charges": "−1/−2", "above_valence_edge_in_hse06_ev": 3.62, "below_conduction_edge_in_hse06_ev": 1.04, "above_valence_edge_in_r2scan_ev": 3.1, "notes_on_hse06": ["Here neither charge is the lowest anywhere in the gap."]}, {"charges": "−2/−3", "above_valence_edge_in_hse06_ev": 3.78, "below_conduction_edge_in_hse06_ev": 0.89, "above_valence_edge_in_r2scan_ev": 2.98, "notes_on_hse06": ["Here neither charge is the lowest anywhere in the gap."]}, {"charges": "−3/−4", "above_valence_edge_in_hse06_ev": 3.43, "below_conduction_edge_in_hse06_ev": 1.24, "above_valence_edge_in_r2scan_ev": 2.77}, {"charges": "+4/+2", "above_valence_edge_in_hse06_ev": 2.89, "below_conduction_edge_in_hse06_ev": 1.78, "above_valence_edge_in_r2scan_ev": 2.06}, {"charges": "+2/0", "above_valence_edge_in_hse06_ev": 3.53, "below_conduction_edge_in_hse06_ev": 1.14, "above_valence_edge_in_r2scan_ev": 2.68}, {"charges": "0/−2", "above_valence_edge_in_hse06_ev": 3.65, "below_conduction_edge_in_hse06_ev": 1.01, "above_valence_edge_in_r2scan_ev": 3.0}, {"charges": "−2/−4", "above_valence_edge_in_hse06_ev": 3.6, "below_conduction_edge_in_hse06_ev": 1.06, "above_valence_edge_in_r2scan_ev": 2.88}, {"charges": "0/−4", "above_valence_edge_in_hse06_ev": 3.63, "below_conduction_edge_in_hse06_ev": 1.04, "above_valence_edge_in_r2scan_ev": 2.94}], "vertical_levels": [{"from_charge": "+3", "to_charge": "+4", "above_valence_edge_in_hse06_ev": 1.3, "below_conduction_edge_in_hse06_ev": 3.37}, {"from_charge": "+2", "to_charge": "+3", "above_valence_edge_in_hse06_ev": 0.12, "below_conduction_edge_in_hse06_ev": 4.54}, {"from_charge": "+1", "to_charge": "+2", "above_valence_edge_in_hse06_ev": 2.35, "below_conduction_edge_in_hse06_ev": 2.32}, {"from_charge": "+1", "to_charge": "0", "above_valence_edge_in_hse06_ev": 4.63, "below_conduction_edge_in_hse06_ev": 0.03}, {"from_charge": "0", "to_charge": "+1", "above_valence_edge_in_hse06_ev": 1.97, "below_conduction_edge_in_hse06_ev": 2.7}, {"from_charge": "0", "to_charge": "−1", "above_valence_edge_in_hse06_ev": 4.54, "below_conduction_edge_in_hse06_ev": 0.13}, {"from_charge": "−1", "to_charge": "0", "above_valence_edge_in_hse06_ev": 2.75, "below_conduction_edge_in_hse06_ev": 1.92}, {"from_charge": "−1", "to_charge": "−2", "above_valence_edge_in_hse06_ev": 4.67, "below_conduction_edge_in_hse06_ev": 0.0}, {"from_charge": "−2", "to_charge": "−1", "above_valence_edge_in_hse06_ev": 2.23, "below_conduction_edge_in_hse06_ev": 2.44}, {"from_charge": "−3", "to_charge": "−2", "above_valence_edge_in_hse06_ev": 1.94, "below_conduction_edge_in_hse06_ev": 2.72}, {"from_charge": "−3", "to_charge": "−4", "above_valence_edge_in_hse06_ev": 4.23, "below_conduction_edge_in_hse06_ev": 0.44}, {"from_charge": "−4", "to_charge": "−3", "above_valence_edge_in_hse06_ev": 2.64, "below_conduction_edge_in_hse06_ev": 2.03}], "u_by_charge_in_hse06_ev": {"+3": -1.27, "+2": 1.46, "+1": -0.38, "0": 0.34, "−1": -0.06, "−2": 0.16, "−3": -0.35}, "gained_by_the_glass_itself_in_hse06_ev": 1.29, "gained_by_the_glass_itself_in_r2scan_ev": 1.46, "states_in_hse06": [{"charge": "+4", "unpaired_electrons": 0, "lowest_of_the_charges_tried_at_fermi_levels": "below 2.89 eV", "correction_included_in_hse06_ev": 1.1, "bonds_of_the_added_C": "O at 1.26, O at 1.29, O at 1.30 Å", "unpaired_electrons_tried_in_either_method": [0], "starts": {"HSE06": 1, "r²SCAN": 17}, "largest_force_ev_per_angstrom": 0.009, "relaxed_positions_of_atoms_that_moved_over_0.15_angstrom": {"La1": [9.38, 1.85, 2.88], "La3": [0.86, 3.9, 1.59], "La4": [4.15, 11.98, 10.43], "La5": [6.85, 3.69, 8.96], "La6": [7.3, 1.82, 11.82], "La7": [10.27, -0.23, 5.74], "La8": [6.62, 6.96, 11.4], "La9": [7.97, 8.2, 2.31], "La10": [6.91, 2.46, 5.49], "La11": [9.87, 6.87, 8.93], "La13": [0.68, 5.49, 6.65], "La14": [4.14, 5.72, 7.5], "La15": [4.78, 10.23, 1.6], "La16": [4.47, 4.08, 11.6], "La17": [10.8, 10.88, 2.16], "La18": [5.15, 8.16, 4.77], "La19": [3.23, 4.62, 4.04], "La20": [0.75, 1.96, 4.76], "La21": [10.66, 0.69, 11.16], "La22": [1.66, 2.5, 10.75], "La23": [1.14, 9.96, 11.17], "La24": [10.43, 5.1, 3.72], "La25": [1.79, 8.15, 3.94], "La27": [7.13, 0.12, 8.45], "La28": [10.25, 10.29, 8.68], "La29": [7.87, 10.25, 11.47], "La30": [0.91, 0.01, 8.23], "La31": [6.83, 9.17, 7.92], "La32": [4.49, 1.7, 2.24], "La33": [3.86, 2.19, 7.51], "La34": [3.2, 6.86, 0.94], "La35": [1.88, 12.75, 1.18], "La36": [6.71, 4.59, 2.33], "La37": [7.77, 5.94, 6.13], "La38": [7.39, 11.22, 4.73], "La39": [3.89, 11.62, 5.28], "La40": [9.3, 4.64, 12.04], "La41": [11.29, 7.58, 0.94], "La42": [0.96, 6.25, 10.29], "O43": [9.55, 9.36, 0.78], "O44": [1.19, 7.76, 12.08], "O46": [9.19, 2.68, 10.56], "O47": [5.91, 7.26, 6.98], "O48": [5.79, 10.13, 6.05], "O49": [0.21, 9.09, 2.58], "O51": [5.3, 3.13, 3.82], "O52": [3.78, 8.46, 2.62], "O53": [-0.72, 0.1, 3.8], "O54": [2.9, 3.97, 6.45], "O55": [12.31, 2.05, 12.4], "O57": [3.44, 6.55, 5.22], "O58": [8.43, 0.81, 4.77], "O59": [4.31, 3.98, 9.18], "O60": [2.15, 6.75, 8.27], "O61": [2.78, 1.06, 9.24], "O62": [5.97, 1.55, 9.92], "O63": [8.09, 8.45, 9.96], "O64": [5.8, 2.79, 0.76], "O66": [6.13, 10.86, 9.64], "O67": [6.38, 9.72, 3.27], "O68": [11.69, 5.05, 8.61], "O69": [8.13, 2.13, 7.66], "O70": [6.87, 12.69, 2.53], "O71": [10.96, 5.31, 1.34], "O72": [0.7, 4.33, 4.67], "O74": [7.86, 6.28, 0.93], "O75": [1.69, 6.09, 2.51], "O76": [2.86, 9.62, 5.56], "O77": [8.37, 3.84, 4.1], "O78": [6.12, 4.29, 6.8], "O80": [8.45, 12.36, 13.45], "O81": [10.62, 6.41, 11.1], "O82": [5.5, 0.72, 6.45], "O83": [3.79, 12.01, 2.9], "O84": [8.61, 5.09, 8.36], "O85": [1.93, 4.6, 11.83], "O86": [2.34, 0.68, 6.29], "O87": [8.6, 11.1, 7.06], "O88": [14.47, 10.8, 9.15], "O89": [3.21, 1.43, -0.14], "O90": [6.3, -0.4, 0.52], "O91": [3.01, 10.93, 12.28], "O92": [4.4, 5.05, 1.79], "O93": [6.9, 6.72, 4.01], "O95": [8.92, 11.91, 10.14], "O96": [4.48, 6.39, 11.43], "O97": [9.45, 10.35, 4.13], "O98": [11.26, 2.97, 2.97], "O99": [6.48, 8.97, 0.36], "O100": [10.02, 7.39, 3.23], "O101": [-0.26, 10.59, 7.09], "O102": [2.29, 2.38, 2.86], "O103": [8.52, 3.14, 1.16], "O104": [11.4, 1.63, 6.61], "O105": [8.79, 8.1, 7.09], "C106": [7.02, -0.19, 13.84]}}, {"charge": "+3", "unpaired_electrons": 1, "carriers": "on or beside the defect", "correction_included_in_hse06_ev": 0.58, "bonds_of_the_added_C": "O at 1.33, O at 1.38, O at 1.39 Å", "atoms_with_most_spin": [{"atom": "C106", "spin": 0.54}, {"atom": "O70", "spin": 0.12, "from_the_added_atom_angstrom": 1.3, "bonds": "C at 1.33, La at 2.65, La at 2.68, La at 3.03 Å"}, {"atom": "O90", "spin": 0.11, "from_the_added_atom_angstrom": 1.4, "bonds": "C at 1.38, La at 2.57, La at 2.60, La at 2.79, La at 3.08 Å"}, {"atom": "O80", "spin": 0.11, "from_the_added_atom_angstrom": 1.4, "bonds": "C at 1.39, La at 2.61, La at 2.67, La at 2.87, La at 2.94 Å"}], "unpaired_electrons_tried_in_either_method": [1], "starts": {"HSE06": 1, "r²SCAN": 34}, "largest_force_ev_per_angstrom": 0.035, "relaxed_positions_of_atoms_that_moved_over_0.15_angstrom": {"La1": [9.32, 1.8, 2.84], "La3": [0.85, 3.88, 1.6], "La4": [4.2, 12.0, 10.46], "La5": [6.86, 3.66, 8.99], "La6": [7.24, 1.78, 11.91], "La7": [10.26, -0.24, 5.75], "La8": [6.62, 6.99, 11.38], "La9": [7.99, 8.21, 2.29], "La10": [6.91, 2.46, 5.5], "La11": [9.86, 6.86, 8.94], "La13": [0.68, 5.48, 6.63], "La14": [4.15, 5.72, 7.49], "La15": [4.87, 10.29, 1.59], "La16": [4.45, 4.12, 11.58], "La17": [10.77, 10.89, 2.13], "La18": [5.16, 8.15, 4.76], "La19": [3.23, 4.61, 4.02], "La20": [0.73, 1.93, 4.74], "La21": [10.64, 0.67, 11.19], "La22": [1.66, 2.47, 10.78], "La23": [1.17, 9.96, 11.17], "La24": [10.4, 5.07, 3.71], "La25": [1.79, 8.17, 3.94], "La27": [7.15, 0.11, 8.45], "La28": [10.25, 10.27, 8.69], "La29": [7.87, 10.3, 11.52], "La31": [6.85, 9.18, 7.9], "La32": [4.56, 1.66, 2.24], "La33": [3.85, 2.19, 7.52], "La34": [3.21, 6.91, 0.96], "La35": [1.9, 12.75, 1.2], "La36": [6.69, 4.63, 2.36], "La37": [7.78, 5.92, 6.13], "La38": [7.37, 11.24, 4.65], "La39": [3.9, 11.61, 5.31], "La40": [9.26, 4.63, 12.05], "La41": [11.32, 7.56, 0.96], "La42": [0.96, 6.23, 10.29], "O43": [9.59, 9.32, 0.76], "O44": [1.19, 7.76, 12.07], "O46": [9.16, 2.65, 10.6], "O47": [5.91, 7.26, 6.98], "O48": [5.81, 10.15, 6.02], "O49": [0.19, 9.09, 2.59], "O51": [5.29, 3.13, 3.83], "O52": [3.77, 8.51, 2.61], "O53": [-0.73, 0.08, 3.81], "O54": [2.89, 3.98, 6.45], "O55": [12.31, 2.03, 12.42], "O57": [3.43, 6.54, 5.2], "O58": [8.43, 0.82, 4.78], "O59": [4.31, 3.98, 9.19], "O60": [2.15, 6.74, 8.26], "O61": [2.78, 1.05, 9.25], "O62": [5.97, 1.53, 9.94], "O63": [8.1, 8.46, 9.95], "O64": [5.75, 2.89, 0.76], "O66": [6.13, 10.86, 9.61], "O67": [6.38, 9.66, 3.29], "O68": [11.71, 5.04, 8.59], "O69": [8.15, 2.12, 7.66], "O70": [6.94, 12.68, 2.46], "O71": [10.95, 5.28, 1.34], "O72": [0.7, 4.3, 4.64], "O74": [7.84, 6.29, 0.92], "O75": [1.64, 6.13, 2.48], "O76": [2.85, 9.62, 5.58], "O77": [8.34, 3.87, 4.15], "O78": [6.12, 4.29, 6.82], "O80": [8.55, 12.44, 13.29], "O81": [10.63, 6.37, 11.1], "O82": [5.48, 0.73, 6.46], "O83": [3.83, 12.01, 2.94], "O84": [8.62, 5.06, 8.37], "O85": [1.93, 4.58, 11.83], "O86": [2.32, 0.68, 6.3], "O87": [8.62, 11.1, 7.05], "O88": [14.47, 10.79, 9.15], "O89": [3.22, 1.41, -0.13], "O90": [6.3, -0.32, 0.38], "O91": [3.04, 10.93, 12.29], "O92": [4.39, 5.14, 1.87], "O93": [6.92, 6.71, 4.01], "O94": [12.12, 11.72, 0.27], "O95": [8.95, 11.86, 10.09], "O96": [4.46, 6.42, 11.42], "O97": [9.43, 10.34, 4.12], "O98": [11.22, 2.94, 2.96], "O99": [6.48, 8.96, 0.36], "O100": [10.02, 7.36, 3.23], "O101": [-0.25, 10.59, 7.09], "O102": [2.29, 2.35, 2.85], "O103": [8.47, 3.21, 1.21], "O104": [11.4, 1.62, 6.62], "O105": [8.81, 8.08, 7.09], "C106": [7.11, -0.43, 13.79]}}, {"charge": "+2", "unpaired_electrons": 0, "carriers": "on or beside the defect", "lowest_of_the_charges_tried_at_fermi_levels": "above 2.89 eV and below 3.53 eV", "correction_included_in_hse06_ev": 0.28, "bonds_of_the_added_C": "O at 1.28, O at 1.33, La at 2.75, La at 2.80 Å", "unpaired_electrons_tried_in_either_method": [0, 2], "starts": {"HSE06": 2, "r²SCAN": 53}, "largest_force_ev_per_angstrom": 0.02, "relaxed_positions_of_atoms_that_moved_over_0.15_angstrom": {"La1": [9.41, 1.69, 2.69], "La3": [0.83, 3.87, 1.62], "La4": [4.25, 12.04, 10.51], "La5": [6.89, 3.63, 9.03], "La6": [7.37, 1.74, 12.03], "La7": [10.24, -0.24, 5.74], "La8": [6.6, 7.03, 11.4], "La9": [7.94, 8.26, 2.33], "La10": [6.94, 2.45, 5.51], "La11": [9.83, 6.86, 8.95], "La13": [0.66, 5.49, 6.65], "La14": [4.14, 5.69, 7.55], "La15": [4.76, 10.18, 1.62], "La16": [4.51, 4.08, 11.62], "La17": [10.74, 10.93, 2.07], "La19": [3.2, 4.59, 4.07], "La20": [0.72, 1.92, 4.76], "La21": [10.65, 0.62, 11.28], "La22": [1.68, 2.48, 10.78], "La23": [1.21, 9.94, 11.16], "La24": [10.36, 5.04, 3.73], "La25": [1.75, 8.15, 3.94], "La27": [7.17, 0.09, 8.49], "La28": [10.24, 10.26, 8.69], "La29": [7.87, 10.37, 11.62], "La31": [6.84, 9.17, 7.95], "La32": [4.53, 1.72, 2.23], "La33": [3.86, 2.17, 7.52], "La34": [3.16, 6.81, 0.96], "La35": [1.94, 12.73, 1.21], "La36": [6.68, 4.68, 2.44], "La37": [7.76, 5.89, 6.13], "La38": [7.35, 11.22, 4.67], "La39": [3.9, 11.62, 5.3], "La40": [9.22, 4.67, 12.09], "La41": [11.28, 7.57, 0.99], "La42": [0.93, 6.23, 10.31], "O43": [9.56, 9.32, 0.77], "O44": [1.17, 7.74, 12.1], "O46": [9.17, 2.69, 10.64], "O47": [5.88, 7.26, 7.04], "O48": [5.8, 10.15, 6.08], "O49": [0.13, 9.08, 2.63], "O51": [5.29, 3.12, 3.87], "O52": [3.72, 8.42, 2.63], "O53": [-0.69, 0.05, 3.81], "O54": [2.88, 3.96, 6.49], "O55": [12.36, 2.0, 12.45], "O56": [11.79, 11.5, 9.8], "O57": [3.39, 6.52, 5.26], "O58": [8.42, 0.81, 4.66], "O59": [4.32, 3.94, 9.23], "O60": [2.15, 6.74, 8.29], "O61": [2.81, 1.04, 9.27], "O62": [6.06, 1.5, 10.03], "O63": [8.09, 8.47, 9.99], "O64": [5.82, 2.9, 0.81], "O66": [6.11, 10.87, 9.64], "O67": [6.27, 9.65, 3.36], "O68": [11.7, 5.04, 8.61], "O69": [8.17, 2.09, 7.67], "O70": [6.83, 12.64, 2.39], "O71": [10.94, 5.29, 1.35], "O72": [0.68, 4.29, 4.7], "O74": [7.8, 6.34, 0.96], "O75": [1.61, 6.1, 2.53], "O76": [2.86, 9.61, 5.56], "O77": [8.24, 4.1, 4.36], "O78": [6.11, 4.24, 6.87], "O80": [9.3, 12.79, 13.01], "O81": [10.6, 6.38, 11.12], "O82": [5.49, 0.72, 6.46], "O83": [3.82, 12.0, 2.92], "O84": [8.63, 5.05, 8.36], "O85": [1.92, 4.59, 11.86], "O86": [2.33, 0.67, 6.31], "O87": [8.62, 11.12, 7.02], "O88": [14.48, 10.77, 9.12], "O89": [3.26, 1.46, -0.1], "O90": [6.14, -0.24, 0.39], "O91": [3.07, 10.93, 12.29], "O92": [4.34, 5.04, 1.89], "O93": [6.84, 6.76, 4.03], "O94": [12.25, 11.63, 0.28], "O95": [8.95, 11.81, 10.04], "O96": [4.46, 6.39, 11.46], "O97": [9.37, 10.3, 4.07], "O98": [11.24, 2.93, 2.98], "O99": [6.43, 8.97, 0.38], "O100": [9.96, 7.34, 3.24], "O101": [-0.26, 10.61, 7.09], "O102": [2.28, 2.37, 2.9], "O103": [8.47, 3.34, 1.36], "O104": [11.38, 1.6, 6.63], "O105": [8.81, 8.11, 7.11], "C106": [6.71, -0.71, 13.84]}}, {"charge": "+1", "unpaired_electrons": 1, "carriers": "on or beside the defect", "correction_included_in_hse06_ev": 0.07, "bonds_of_the_added_C": "O at 1.32, O at 1.44, La at 2.74 Å", "atoms_with_most_spin": [{"atom": "C106", "spin": 0.46}, {"atom": "O70", "spin": 0.16, "from_the_added_atom_angstrom": 1.3, "bonds": "C at 1.32, La at 2.60, La at 2.89, La at 2.94 Å"}], "other_minima": [{"uncorrected_energy_over_this_in_hse06_ev": 0.11, "unpaired_electrons": 1}], "unpaired_electrons_tried_in_either_method": [1], "starts": {"HSE06": 2, "r²SCAN": 49}, "largest_force_ev_per_angstrom": 0.041, "relaxed_positions_of_atoms_that_moved_over_0.15_angstrom": {"La1": [9.36, 1.63, 2.65], "La3": [0.83, 3.87, 1.62], "La4": [4.25, 12.02, 10.54], "La5": [6.9, 3.6, 9.05], "La6": [7.31, 1.67, 12.08], "La7": [10.2, -0.26, 5.75], "La8": [6.61, 7.09, 11.39], "La9": [7.93, 8.22, 2.32], "La10": [6.92, 2.42, 5.51], "La11": [9.83, 6.84, 8.96], "La14": [4.14, 5.68, 7.54], "La15": [4.84, 10.3, 1.63], "La16": [4.5, 4.16, 11.61], "La17": [10.67, 10.93, 2.07], "La19": [3.21, 4.54, 4.06], "La20": [0.7, 1.88, 4.73], "La21": [10.66, 0.65, 11.25], "La22": [1.71, 2.46, 10.79], "La23": [1.19, 9.95, 11.18], "La24": [10.34, 4.99, 3.71], "La25": [1.74, 8.19, 3.94], "La27": [7.15, 0.08, 8.5], "La28": [10.23, 10.25, 8.71], "La29": [7.9, 10.42, 11.68], "La31": [6.85, 9.17, 7.92], "La32": [4.6, 1.62, 2.2], "La33": [3.85, 2.16, 7.54], "La34": [3.17, 6.89, 0.98], "La35": [1.92, 12.71, 1.24], "La36": [6.65, 4.67, 2.46], "La37": [7.76, 5.86, 6.13], "La38": [7.36, 11.18, 4.57], "La39": [3.9, 11.6, 5.32], "La40": [9.18, 4.65, 12.08], "La41": [11.32, 7.53, 1.03], "La42": [0.92, 6.21, 10.31], "O43": [9.58, 9.29, 0.75], "O44": [1.16, 7.74, 12.08], "O46": [9.13, 2.69, 10.62], "O47": [5.88, 7.25, 7.04], "O48": [5.79, 10.14, 6.06], "O49": [0.07, 9.07, 2.68], "O50": [10.32, 5.95, 5.86], "O51": [5.27, 3.08, 3.86], "O52": [3.69, 8.49, 2.62], "O53": [-0.72, 0.03, 3.82], "O54": [2.88, 3.95, 6.49], "O55": [12.37, 2.02, 12.44], "O56": [11.78, 11.5, 9.79], "O57": [3.37, 6.49, 5.24], "O58": [8.35, 0.78, 4.62], "O59": [4.29, 3.93, 9.24], "O60": [2.15, 6.72, 8.29], "O61": [2.81, 1.01, 9.28], "O62": [6.04, 1.48, 10.04], "O63": [8.13, 8.5, 9.97], "O64": [5.76, 2.95, 0.78], "O66": [6.11, 10.85, 9.65], "O67": [6.25, 9.56, 3.36], "O68": [11.7, 5.04, 8.58], "O69": [8.18, 2.06, 7.65], "O70": [7.78, 11.49, 2.02], "O71": [10.92, 5.25, 1.35], "O72": [0.7, 4.27, 4.64], "O74": [7.76, 6.33, 0.95], "O75": [1.5, 6.2, 2.44], "O76": [2.85, 9.6, 5.6], "O77": [8.21, 4.08, 4.38], "O78": [6.09, 4.22, 6.88], "O80": [9.36, 12.85, 12.92], "O81": [10.61, 6.34, 11.11], "O82": [5.46, 0.73, 6.49], "O83": [3.68, 11.99, 2.96], "O84": [8.63, 5.02, 8.34], "O85": [1.94, 4.58, 11.85], "O86": [2.32, 0.66, 6.32], "O87": [8.61, 11.09, 7.06], "O88": [14.46, 10.74, 9.13], "O89": [3.26, 1.39, -0.1], "O90": [6.14, -0.33, 0.51], "O91": [3.05, 10.91, 12.3], "O92": [4.32, 5.13, 1.95], "O93": [6.83, 6.72, 4.03], "O94": [12.23, 11.62, 0.29], "O95": [8.94, 11.8, 10.05], "O96": [4.45, 6.46, 11.46], "O97": [9.42, 10.27, 4.16], "O98": [11.21, 2.89, 2.96], "O99": [6.49, 9.02, 0.39], "O100": [9.94, 7.29, 3.24], "O101": [-0.27, 10.61, 7.09], "O102": [2.29, 2.36, 2.88], "O103": [8.43, 3.34, 1.37], "O104": [11.37, 1.59, 6.61], "O105": [8.8, 8.07, 7.09], "C106": [6.57, -0.22, 14.21]}}, {"charge": "0", "unpaired_electrons": 2, "carriers": "on or beside the defect", "lowest_of_the_charges_tried_at_fermi_levels": "above 3.53 eV and below 3.63 eV", "bonds_of_the_added_C": "O at 1.25, La at 2.56, La at 3.04, La at 3.19 Å", "atoms_with_most_spin": [{"atom": "C106", "spin": 1.06}, {"atom": "O70", "spin": 0.36, "from_the_added_atom_angstrom": 1.3, "bonds": "C at 1.25, La at 2.52, La at 2.85 Å"}], "other_minima": [{"uncorrected_energy_over_this_in_hse06_ev": 0.24, "unpaired_electrons": 0}], "unpaired_electrons_tried_in_either_method": [0, 2], "starts": {"HSE06": 2, "r²SCAN": 60}, "largest_force_ev_per_angstrom": 0.029, "relaxed_positions_of_atoms_that_moved_over_0.15_angstrom": {"La1": [9.37, 1.66, 2.7], "La3": [0.82, 3.9, 1.58], "La4": [4.37, 12.05, 10.56], "La5": [6.9, 3.59, 9.08], "La6": [7.19, 1.5, 12.16], "La7": [10.35, -0.27, 5.7], "La8": [6.63, 7.08, 11.43], "La9": [7.95, 8.25, 2.34], "La10": [6.92, 2.41, 5.46], "La11": [9.81, 6.83, 8.97], "La13": [0.67, 5.5, 6.64], "La14": [4.15, 5.69, 7.53], "La15": [5.01, 10.53, 1.59], "La16": [4.48, 4.21, 11.64], "La17": [10.71, 10.96, 2.04], "La19": [3.17, 4.7, 4.03], "La20": [0.74, 1.96, 4.73], "La21": [10.63, 0.66, 11.26], "La22": [1.71, 2.47, 10.78], "La23": [1.24, 9.98, 11.17], "La24": [10.35, 5.02, 3.71], "La25": [1.77, 8.29, 3.89], "La27": [7.19, 0.1, 8.46], "La28": [10.27, 10.26, 8.7], "La29": [7.79, 10.43, 11.54], "La31": [6.85, 9.14, 7.93], "La32": [4.52, 1.77, 2.32], "La33": [3.86, 2.2, 7.52], "La34": [3.22, 7.03, 0.98], "La35": [1.92, 12.74, 1.22], "La36": [6.67, 4.69, 2.45], "La37": [7.74, 5.85, 6.14], "La38": [7.45, 11.21, 4.78], "La39": [3.93, 11.66, 5.27], "La40": [9.16, 4.58, 12.09], "La41": [11.27, 7.57, 0.98], "La42": [0.92, 6.23, 10.3], "O43": [9.54, 9.34, 0.78], "O44": [1.16, 7.76, 12.06], "O45": [11.78, 8.42, 9.07], "O46": [9.1, 2.66, 10.62], "O47": [5.88, 7.22, 7.01], "O48": [5.78, 10.14, 6.08], "O49": [0.14, 9.11, 2.54], "O51": [5.21, 3.28, 3.92], "O52": [3.77, 8.62, 2.62], "O53": [-0.62, 0.05, 3.78], "O54": [2.85, 4.0, 6.48], "O55": [12.33, 2.06, 12.43], "O56": [11.8, 11.51, 9.79], "O57": [3.39, 6.59, 5.25], "O58": [8.53, 0.83, 4.8], "O59": [4.29, 3.95, 9.26], "O60": [2.16, 6.73, 8.29], "O61": [2.82, 1.06, 9.26], "O62": [6.05, 1.47, 10.02], "O63": [8.08, 8.45, 9.97], "O64": [5.74, 2.94, 0.78], "O65": [6.82, 4.76, 11.09], "O66": [6.15, 10.81, 9.49], "O67": [6.36, 9.69, 3.37], "O68": [11.69, 5.04, 8.59], "O69": [8.18, 2.09, 7.66], "O70": [7.7, 11.98, 2.4], "O71": [10.93, 5.28, 1.35], "O72": [0.66, 4.34, 4.66], "O74": [7.81, 6.33, 0.98], "O75": [1.65, 6.21, 2.49], "O76": [2.84, 9.68, 5.57], "O77": [8.22, 4.1, 4.37], "O78": [6.09, 4.19, 6.9], "O80": [9.33, 12.79, 12.97], "O81": [10.59, 6.34, 11.12], "O82": [5.49, 0.74, 6.52], "O83": [3.63, 12.09, 2.93], "O84": [8.63, 5.01, 8.34], "O85": [1.93, 4.6, 11.83], "O86": [2.36, 0.7, 6.3], "O87": [8.65, 11.08, 7.04], "O88": [14.44, 10.72, 9.09], "O89": [3.23, 1.46, -0.09], "O90": [6.02, -0.52, -0.07], "O91": [3.07, 10.94, 12.31], "O92": [4.38, 5.21, 1.85], "O93": [6.85, 6.76, 4.03], "O94": [12.24, 11.65, 0.26], "O95": [8.96, 11.82, 10.01], "O96": [4.45, 6.51, 11.44], "O97": [9.51, 10.3, 4.15], "O98": [11.21, 2.93, 2.97], "O99": [6.5, 9.01, 0.46], "O100": [9.99, 7.33, 3.23], "O101": [-0.21, 10.59, 7.1], "O102": [2.26, 2.48, 2.9], "O103": [8.42, 3.31, 1.38], "O104": [11.43, 1.61, 6.62], "O105": [8.8, 8.06, 7.09], "C106": [6.5, 0.23, 15.01]}}, {"charge": "−1", "unpaired_electrons": 1, "carriers": "on or beside the defect", "correction_included_in_hse06_ev": 0.04, "bonds_of_the_added_C": "O at 1.31, La at 2.48, La at 3.10, La at 3.14 Å", "atoms_with_most_spin": [{"atom": "C106", "spin": 0.54}, {"atom": "O70", "spin": 0.14, "from_the_added_atom_angstrom": 1.3, "bonds": "C at 1.31, La at 2.40, La at 2.65, La at 3.02 Å"}], "other_minima": [{"uncorrected_energy_over_this_in_hse06_ev": 0.44, "unpaired_electrons": 1}], "unpaired_electrons_tried_in_either_method": [1, 3], "starts": {"HSE06": 2, "r²SCAN": 49}, "largest_force_ev_per_angstrom": 0.024, "relaxed_positions_of_atoms_that_moved_over_0.15_angstrom": {"La1": [9.28, 1.63, 2.7], "La3": [0.82, 3.89, 1.56], "La4": [4.36, 12.06, 10.56], "La5": [6.89, 3.57, 9.08], "La6": [7.16, 1.51, 12.21], "La7": [10.35, -0.3, 5.7], "La8": [6.62, 7.09, 11.41], "La9": [7.96, 8.24, 2.32], "La10": [6.9, 2.39, 5.46], "La11": [9.81, 6.83, 8.95], "La14": [4.15, 5.68, 7.52], "La15": [5.03, 10.55, 1.61], "La16": [4.46, 4.22, 11.65], "La17": [10.67, 10.98, 2.03], "La19": [3.16, 4.68, 3.99], "La20": [0.72, 1.93, 4.69], "La21": [10.63, 0.68, 11.24], "La22": [1.72, 2.48, 10.74], "La23": [1.24, 9.99, 11.17], "La24": [10.34, 4.99, 3.69], "La25": [1.76, 8.3, 3.89], "La27": [7.19, 0.1, 8.46], "La28": [10.27, 10.25, 8.7], "La29": [7.79, 10.45, 11.53], "La31": [6.86, 9.14, 7.9], "La32": [4.64, 1.68, 2.39], "La33": [3.85, 2.2, 7.5], "La34": [3.22, 7.07, 0.97], "La35": [1.95, 12.75, 1.2], "La36": [6.66, 4.69, 2.44], "La37": [7.74, 5.83, 6.13], "La38": [7.42, 11.23, 4.73], "La39": [3.93, 11.65, 5.24], "La40": [9.16, 4.58, 12.07], "La41": [11.29, 7.57, 0.99], "La42": [0.92, 6.23, 10.29], "O43": [9.54, 9.33, 0.77], "O44": [1.16, 7.78, 12.05], "O45": [11.78, 8.41, 9.06], "O46": [9.13, 2.69, 10.59], "O47": [5.88, 7.22, 7.0], "O48": [5.76, 10.12, 6.06], "O49": [0.12, 9.12, 2.55], "O50": [10.31, 5.94, 5.85], "O51": [5.18, 3.29, 3.94], "O52": [3.76, 8.63, 2.63], "O53": [-0.64, 0.04, 3.78], "O54": [2.84, 4.0, 6.47], "O55": [12.34, 2.09, 12.4], "O56": [11.8, 11.52, 9.78], "O57": [3.38, 6.58, 5.23], "O58": [8.55, 0.85, 4.87], "O59": [4.26, 3.94, 9.26], "O60": [2.16, 6.72, 8.28], "O61": [2.82, 1.04, 9.22], "O62": [6.05, 1.46, 10.03], "O63": [8.09, 8.45, 9.95], "O64": [5.7, 2.97, 0.79], "O65": [6.81, 4.76, 11.07], "O66": [6.17, 10.8, 9.5], "O67": [6.37, 9.66, 3.35], "O68": [11.7, 5.04, 8.58], "O69": [8.17, 2.1, 7.67], "O70": [7.87, 12.0, 2.5], "O71": [10.93, 5.28, 1.33], "O72": [0.66, 4.32, 4.63], "O73": [11.93, 1.83, 9.46], "O74": [7.79, 6.33, 0.96], "O75": [1.62, 6.24, 2.46], "O76": [2.82, 9.69, 5.57], "O77": [8.2, 4.08, 4.36], "O78": [6.08, 4.18, 6.91], "O80": [9.32, 12.81, 12.91], "O81": [10.6, 6.35, 11.1], "O82": [5.49, 0.74, 6.56], "O83": [3.53, 12.06, 2.91], "O84": [8.62, 5.01, 8.33], "O85": [1.93, 4.6, 11.82], "O86": [2.36, 0.7, 6.27], "O87": [8.64, 11.05, 7.06], "O88": [14.44, 10.71, 9.08], "O89": [3.23, 1.42, -0.17], "O90": [6.01, -0.52, -0.05], "O91": [3.08, 10.92, 12.3], "O92": [4.39, 5.28, 1.87], "O93": [6.87, 6.75, 4.03], "O94": [12.23, 11.67, 0.25], "O95": [8.97, 11.81, 10.0], "O96": [4.44, 6.53, 11.42], "O97": [9.55, 10.29, 4.16], "O98": [11.19, 2.9, 2.95], "O99": [6.5, 9.02, 0.44], "O100": [9.99, 7.31, 3.21], "O101": [-0.21, 10.57, 7.11], "O102": [2.27, 2.47, 2.87], "O103": [8.42, 3.34, 1.36], "O104": [11.44, 1.6, 6.6], "O105": [8.8, 8.03, 7.07], "C106": [6.6, 0.26, 15.03]}}, {"charge": "−2", "unpaired_electrons": 0, "carriers": "on or beside the defect", "correction_included_in_hse06_ev": 0.11, "bonds_of_the_added_C": "O at 1.51, La at 2.49, La at 2.61, La at 2.63, La at 3.18 Å", "other_minima": [{"uncorrected_energy_over_this_in_hse06_ev": 0.1, "unpaired_electrons": 0}], "unpaired_electrons_tried_in_either_method": [0, 2], "starts": {"HSE06": 2, "r²SCAN": 51}, "largest_force_ev_per_angstrom": 0.025, "relaxed_positions_of_atoms_that_moved_over_0.15_angstrom": {"La1": [7.95, 0.9, 2.37], "La3": [0.03, 2.2, 2.31], "La4": [4.11, 11.65, 10.81], "La6": [7.01, 1.62, 11.61], "La7": [10.58, 0.14, 5.17], "La8": [6.8, 6.85, 11.68], "La16": [4.31, 4.32, 11.46], "La18": [5.07, 8.08, 4.67], "La19": [3.18, 5.17, 3.19], "La24": [10.22, 5.11, 3.75], "La32": [4.12, 1.78, 2.11], "La34": [3.33, 8.03, 0.7], "La35": [1.94, 11.59, 2.01], "La36": [6.7, 4.57, 2.28], "O51": [5.35, 6.24, 3.27], "O52": [3.72, 9.01, 2.75], "O53": [0.67, 0.39, 3.86], "O54": [2.59, 3.75, 6.8], "O57": [3.08, 6.49, 5.11], "O63": [7.96, 8.26, 10.21], "O64": [4.85, 1.35, -0.2], "O65": [6.69, 4.47, 11.26], "O72": [0.03, 3.92, 4.82], "O75": [1.82, 6.79, 2.22], "O77": [8.02, 4.55, 4.35], "O80": [8.81, 12.31, 12.51], "O89": [1.9, 1.28, 1.1], "O90": [6.16, 2.42, 3.21], "O91": [2.94, 10.26, 12.43], "O92": [4.5, 4.11, 1.42], "O93": [7.82, 8.16, 4.61], "O96": [4.51, 6.56, 11.68], "O98": [10.21, 1.01, 2.82], "O102": [2.48, 2.99, 3.41], "O104": [11.62, 1.63, 6.7], "C106": [5.35, 0.08, 12.89]}}, {"charge": "−3", "unpaired_electrons": 1, "carriers": "on or beside the defect", "correction_included_in_hse06_ev": 0.31, "bonds_of_the_added_C": "La at 2.46, La at 2.53, La at 2.72, La at 2.84, La at 2.94, La at 3.15 Å", "atoms_with_most_spin": [{"atom": "C106", "spin": 0.77}], "other_minima": [{"uncorrected_energy_over_this_in_hse06_ev": 0.56, "unpaired_electrons": 1, "carriers": "some trapped elsewhere in the film"}], "unpaired_electrons_tried_in_either_method": [1], "starts": {"HSE06": 2, "r²SCAN": 44}, "largest_force_ev_per_angstrom": 0.013, "relaxed_positions_of_atoms_that_moved_over_0.15_angstrom": {"La1": [7.97, 0.9, 2.36], "La3": [0.0, 2.23, 2.28], "La4": [4.08, 11.47, 10.75], "La6": [6.73, 1.77, 11.75], "La7": [10.59, 0.16, 5.18], "La18": [5.09, 8.08, 4.78], "La19": [3.28, 5.27, 3.29], "La24": [10.22, 5.08, 3.71], "La31": [6.69, 9.01, 8.32], "La32": [4.14, 1.71, 2.09], "La36": [6.62, 4.59, 2.25], "La37": [7.66, 6.03, 6.04], "O49": [0.65, 9.74, 2.43], "O51": [5.57, 5.93, 4.0], "O53": [0.71, 0.46, 3.84], "O54": [2.6, 3.75, 6.79], "O57": [2.98, 6.55, 5.17], "O61": [2.75, 0.92, 9.91], "O63": [8.01, 8.24, 10.19], "O64": [5.08, 2.92, 0.34], "O66": [5.93, 10.43, 10.01], "O72": [0.08, 3.89, 4.73], "O77": [8.08, 4.41, 4.32], "O89": [1.91, 1.35, 1.08], "O90": [6.09, 2.42, 3.2], "O92": [4.52, 5.68, 1.31], "O93": [7.82, 8.17, 4.61], "O96": [4.56, 6.94, 11.17], "O98": [10.23, 1.03, 2.84], "O102": [2.69, 3.05, 3.41], "C106": [5.54, -0.17, 12.85]}}, {"charge": "−4", "unpaired_electrons": 0, "carriers": "on or beside the defect", "lowest_of_the_charges_tried_at_fermi_levels": "above 3.63 eV", "correction_included_in_hse06_ev": 0.65, "bonds_of_the_added_C": "La at 2.48, La at 2.52, La at 2.54, La at 2.76, La at 2.81, La at 3.22 Å", "unpaired_electrons_tried_in_either_method": [0], "starts": {"HSE06": 2, "r²SCAN": 40}, "largest_force_ev_per_angstrom": 0.012, "relaxed_positions_of_atoms_that_moved_over_0.15_angstrom": {"La1": [7.97, 0.9, 2.35], "La3": [0.0, 2.22, 2.27], "La4": [4.13, 11.52, 10.84], "La6": [6.67, 1.76, 11.75], "La7": [10.59, 0.15, 5.19], "La18": [5.09, 8.06, 4.77], "La19": [3.28, 5.25, 3.27], "La24": [10.22, 5.06, 3.71], "La31": [6.68, 9.01, 8.33], "La36": [6.6, 4.56, 2.21], "La37": [7.66, 6.02, 6.02], "O43": [9.95, 9.03, 0.74], "O49": [0.65, 9.75, 2.46], "O51": [5.56, 5.9, 4.0], "O53": [0.71, 0.46, 3.84], "O54": [2.59, 3.74, 6.79], "O57": [2.96, 6.52, 5.17], "O63": [8.01, 8.22, 10.16], "O64": [5.14, 3.05, 0.44], "O66": [5.9, 10.4, 10.01], "O72": [0.09, 3.88, 4.71], "O77": [8.08, 4.39, 4.31], "O79": [0.47, 7.8, 5.9], "O84": [8.52, 5.35, 8.19], "O89": [1.92, 1.35, 1.06], "O90": [6.1, 2.39, 3.19], "O92": [4.51, 5.73, 1.3], "O93": [7.82, 8.14, 4.61], "O96": [4.55, 6.96, 11.15], "O98": [10.23, 1.04, 2.86], "O102": [2.73, 3.03, 3.39], "C106": [5.53, -0.19, 12.75]}}], "notes_on_the_results": {"caution": ["This cell began to crystallise in the search, at one charge or more, by the strength of its Bragg reflections. So its levels and bonds needn't be an amorphous film's, and its searched states are given no formation energy."]}}